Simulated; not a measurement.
{"formula": "LiTl2PaSe4", "space_group": "P2/m", "property": "electric field gradients and quadrupole couplings", "method": {"name": "r²SCAN+rVV10", "program": "dft", "known_error": "In our tests on 74 crystals, 83 quadrupole couplings of various elements lay typically 10% from the measured ones, and within 25% four times in five, though small ones can be far off."}, "notes": ["The gradients are for atoms at rest. Vzz is the tensor's principal value of largest size. A coupling is the size of eQVzz/h, for the isotope's tabulated quadrupole moment Q (Stone, IAEA, INDC(NDS)-0833, 2021). A site's number counts its element's sites in the structure's order. The gradients are calculated with harder PAW data than usual, which can change the gradients at elements other than Pa by about a tenth.", "Spin–orbit coupling is left out, which can move the gradients at and beside Tl and Pa. In our tests it moved some heavy elements' by next to nothing, and Bi's in Bi₂Se₃ by over half.", "The remaining notes are on the crystal's structure and ground state.", "Few compounds of Pa have been made, so a missing competing phase is likelier than usual.", "Without spin–orbit coupling, a narrow gap in r²SCAN+rVV10 of a compound of Sb, Te, Hg or Tl can be too wide as well as too narrow.", "With spin–orbit coupling a gap in r²SCAN+rVV10 is usually too narrow, so it needn't be nearer the real one than the gap without."], "caution": "Some of these results are doubtful; see the notes after them.", "structure": {"cell": {"a": 6.815, "b": 4.198, "c": 7.999, "beta": 106.97}, "sites": [["Li", "1a", 0, 0, 0], ["Tl", "1f", 0, 0.5, 0.5], ["Tl", "1g", 0.5, 0, 0.5], ["Pa", "1e", 0.5, 0.5, 0], ["Se", "2m", 0.2663, 0, 0.7993], ["Se", "2n", 0.2489, 0.5, 0.203]], "relaxed_in": "r²SCAN+rVV10", "starting_structure": "a calculated one from the Alexandria database"}, "values": {"sites": {"Li": {"Vzz_1e21_V_per_m2": 0.012, "asymmetry": 0.98, "isotope": "7Li", "quadrupole_coupling_size_MHz": 0.011, "highest_NQR_line_MHz": 0.007}, "Tl1": {"Vzz_1e21_V_per_m2": -8.16, "asymmetry": 0.28}, "Tl2": {"Vzz_1e21_V_per_m2": -5.66, "asymmetry": 0.55}, "Pa": {"Vzz_1e21_V_per_m2": -21.0, "asymmetry": 0.95, "Vzz_axis": "towards a neighbouring Se"}, "Se1": {"Vzz_1e21_V_per_m2": 4.72, "asymmetry": 0.85}, "Se2": {"Vzz_1e21_V_per_m2": 4.91, "asymmetry": 0.94}}}, "ground_state": {"method": "r²SCAN+rVV10", "program": "dft", "energy_above_hull_meV_per_atom": 0, "magnetic_order": "none"}, "notes_on_the_results": {"notes": ["Where the asymmetry is near 1, Vzz's sign and axis say little."]}, "run_times": {"this_property": ["r²SCAN+rVV10 single point with electric field gradients (8 atoms, 180 k-points, 800 eV cutoff): 1.9 min on 4 vCPUs (Intel Xeon)."]}}